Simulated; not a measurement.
{"formula": "SrSnF6", "space_group": "R-3", "property": "refractive index and optical absorption", "method": {"name": "r²SCAN by independent particles, moved to HSE06's gap, without excitons, local fields, phonons or spin–orbit coupling", "program": "dft", "known_error": "In our tests on 54 crystals with direct gaps over 1.2 eV, it missed the refractive index measured below the gap by 3% on average, while Abbe numbers were about a quarter too high, and absorption near the edge was often only half the measured."}, "notes": ["The onsets rest on HSE06's gap, which is too narrow in such halides, and leave out excitons, which lower a real edge and so take back part of that error. In our tests on five, that gap lay from 1.5 eV under the measured edge of absorption to 0.3 above it.", "The remaining notes are on the crystal's structure and ground state.", "The gap of a halide in r²SCAN is typically 25 to 35% too narrow, by our tests."], "caution": "The crystal's structure or ground state is in some doubt; see the notes after the results.", "structure": {"cell": {"a": 6.03, "c": 15.206}, "sites": [["Sr", "3a", 0, 0, 0], ["Sn", "3b", 0, 0, 0.5], ["F", "18f", 0.0353, 0.4504, 0.2416]], "relaxed_in": "r²SCAN", "starting_structure": "a guess, made by putting other elements into another crystal's structure, and relaxing or resizing it with learned potentials"}, "values": {"refractive_index_at_long_wavelengths": 1.35, "electronic_permittivity": 1.82, "refractive_index_at_589_nm": 1.35, "birefringence_at_long_wavelengths": 0.0, "birefringence_at_589_nm": 0.0, "abbe_number": 92, "onset_of_direct_absorption_at_1_per_μm_eV": 8.63, "onset_above_band_gap_eV": 0.51, "onset_of_direct_absorption_at_10_per_μm_eV": 8.88, "direct_absorption_at_589_nm_per_μm": 0, "efficiency_of_an_ideal_solar_cell_0.5_μm_thick_by_direct_absorption_percent": 0.0}, "ground_state": {"method": "r²SCAN", "program": "dft", "energy_above_hull_meV_per_atom": 16, "magnetic_order": "none"}, "notes_on_the_results": {"notes": ["Every transition is moved up by 1.41 eV, which makes the least direct gap 8.12 eV, as in HSE06. That is also its band gap.", "The transition across r²SCAN's least direct gap, at Γ, is forbidden or nearly so: its Kane energy 2|p|²/m is under 0.01 eV. The first transition at that point whose mean Kane energy is 1 eV or more lies 0.52 eV higher.", "Direct absorption that is under 1 per μm, but can still matter in a thick piece, begins at the least direct gap of 8.12 eV.", "Up to 15 eV, the mean ε₂, smoothed by 0.1 eV, has 5 peaks, of which the lowest in energy and the most prominent are 1.9 at 9.6 eV, 1.9 at 11.6 eV, 1.7 at 13.7 eV and 1.8 at 14.3 eV.", "The remaining notes are on the crystal's structure and ground state.", "The crystal lies 16 meV per atom above another structure of this formula, one from our own calculations in space group P4_2/m."]}, "run_times": {"this_property": ["HSE06 single point with band energies (8 atoms, 3×3×3 k-mesh, bands at 3 k-points): 9 s on 16 vCPUs (AMD EPYC).", "r²SCAN single point with independent-particle optics (8 atoms, 5×5×5 k-mesh, 75 bands, k·p interpolation between the k-points): 48 s on 4 vCPUs (Intel Xeon).", "r²SCAN single point with independent-particle optics (8 atoms, 5×5×5 k-mesh, 1 k-point for the optics, 28 empty bands): 13 s on 4 vCPUs (Intel Xeon).", "Together these used 6.5 vCPU-minutes."]}}